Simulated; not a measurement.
{"formula": "CaLa2In", "space_group": "P4/mmm", "property": "relaxed structure and formation energy", "method": {"name": "r²SCAN", "program": "dft", "known_error": "On alloys and other crystals with few anions or none in our tests, it missed measured formation enthalpies by 0.05 eV per atom and volumes by 1.5% on average. Its competing phases and elements may have used any of our builds. Put on one zero, their energies agreed within 0.13 meV per atom in nine of ten, but about one magnetic run in fifty ended in another state."}, "notes": ["A learned potential took the relaxation's first steps, and DFT finished it. No distortion of lower symmetry was looked for, except any that an order of spins or orbitals brings, so the crystal may be unstable against one.", "The hull is built from a list of measured and predicted phases of these elements, in the same method. Most of those were relaxed by a learned potential and then loosely by DFT, which in a few left the potential's cell as it was.", "The states at the Fermi level are averaged over about 0.1 eV.", "The formation energy is relative to fcc Ca, double hcp La and tetragonal In.", "Our list of phases has no other structure of this formula, so none was compared."], "values": {"formation_energy_eV_per_atom": -0.332, "energy_above_hull_meV_per_atom": 94, "cohesive_energy_eV_per_atom": 3.42, "band_gap_eV": 0.0, "states_at_fermi_level_per_eV_per_atom": 0.87, "unenhanced_sommerfeld_coefficient_mJ_per_K2_per_mol_of_atoms": 2.05, "density_g_per_cm3": 5.44, "volume_Å3_per_atom": 33.01, "magnetic_order": "none", "list_of_orders": [{"order": "parallel spins", "energy_meV_per_magnetic_atom": -1.7}, {"order": "no moments", "energy_meV_per_magnetic_atom": 0}], "dimensions_of_bonding": 3, "is_polar": false, "nearest_neighbours_Å": {"Ca–La": 3.6, "La–In": 3.6}, "neighbours": {"Ca": "8 La at 3.60 Å and 4 In at 3.61 Å [cuboctahedron]", "La": "4 Ca at 3.60 Å, 4 In at 3.60 Å and 4 La at 3.61 Å [cuboctahedron]", "In": "8 La at 3.60 Å and 4 Ca at 3.61 Å [cuboctahedron]"}, "lowest_mixture_of_other_formulas": [{"formula": "CaLaIn", "space_group": "P6_3/mmc", "share_of_atoms": 0.75, "formation_energy_eV_per_atom": -0.569, "structure_is_from": "OQMD"}, {"formula": "La", "share_of_atoms": 0.25}], "energy_above_that_mixture_meV_per_atom": 94}, "structure": {"cell": {"a": 5.102, "c": 5.073}, "sites": [["Ca", "1a", 0, 0, 0], ["La", "2e", 0, 0.5, 0.5], ["In", "1c", 0.5, 0.5, 0]], "relaxed_in": "r²SCAN", "before_relaxation": {"source": "a calculated one from the Alexandria database", "space_group": "P4/mmm", "cell": {"a": 5.101, "c": 5.069}, "sites": [["Ca", "1a", 0, 0, 0], ["La", "2e", 0, 0.5, 0.5], ["In", "1c", 0.5, 0.5, 0]]}}, "notes_on_the_results": {"notes": ["This is the lowest state found from seven collinear starts. The list's distances and energies, per La, are from rougher runs with fewer k-points, on the structure relaxed from parallel spins. With the two compared states relaxed and with the full k-points, the lowest of them loses its moments."]}, "run_times": {"relaxation_and_ground_state": ["The learned potential PET-MAD, first guess at the structure, which DFT may not use (4 atoms): 13 s on 4 vCPUs (AMD EPYC).", "r²SCAN single point, 16 runs: from 7 s (4 atoms, 250 k-points, light settings) to 40 s (4 atoms, 250 k-points, spin-polarised, light settings) on 4 vCPUs (Intel Xeon), summing to 5.7 min.", "r²SCAN single point (16 atoms, 64 k-points, spin-polarised, light settings): 10 s on 16 vCPUs (AMD EPYC).", "r²SCAN relaxation, 2 runs (4 atoms, 288 k-points, spin-polarised, 5 steps): 32 to 51 s each on 4 vCPUs (Intel Xeon).", "r²SCAN relaxation, 5 runs (4 atoms, 1,600 k-points, 4 steps): from 11 s to 49 s (spin-polarised) on 16 vCPUs, summing to 2.5 min.", "r²SCAN single point with band energies (4 atoms, 320 k-points, bands at 168 k-points): 16 s on 4 vCPUs (Intel Xeon).", "Together these used 74 vCPU-minutes."]}}